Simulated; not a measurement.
{"formula": "K6Co3Br14", "space_group": "P3", "property": "orbital make-up of the electronic states", "method": {"name": "r²SCAN+U+rVV10 (U = 2.3 eV on Co), with Löwdin's projections of the states", "program": "our DFT code", "known_error": "In our tests on eleven compounds of Cr to Ni, VASP's U, which acts on other orbitals than our DFT code's, gave the d states 1 to 9 points more of the valence edge, in one made the lowest empty state another band's, and moved the d states' centre up by up to 0.4 eV and the anion's p down by up to 0.6 in the five where those were compared, while another choice of orbitals often changes a share by 10 to 60% of itself."}, "notes": ["Our DFT code projects the states on free atoms' orbitals, made orthogonal by Löwdin's method, and our own script averages over energy, so counts and shares are approximate.", "A shell's centre is the mean energy of the middle 80% of its filled states, over all its element's atoms, and its marks are the means around their 10% and 90% points. Its count includes its share of the bonds, so a formally empty shell has one too.", "Energies are from the Fermi level, and states are counted down to −12 eV, or −17 for K 3p and Br 4p. A shell may have gaps between its marks, so its centre is a mean and needn't be a level. Weight in a distant band can pull a mark far out, and the centre too.", "The U lowers the filled states of the shell that it acts on and raises the empty ones, so these figures depend on its size.", "Densities of states are of both spins, and are converged to about 5%, except beside narrow peaks and in dips. Those at the Fermi level are averaged over about 0.1 eV, so beside a steep edge they take in its tail.", "The empty d shell of K isn't projected on, though those of Ca, Sr and Ba are. So the other atoms' figures take in part of that weight, and can read up to about a fifth higher than they would beside one of those three.", "The rest of the states lies in shells that aren't named, such as most elements' outer s, or in no orbital, as between the atoms. Most metals' empty p shells aren't projected on, so their neighbours' counts and shares take in part of that weight.", "These states are calculated without spin–orbit coupling, which would split Br 4p.", "The remaining notes are on the crystal's structure and ground state.", "r²SCAN+U+rVV10 can choose the wrong magnetic order, or give one to a crystal that really has none."], "caution": "The crystal's structure or ground state is in some doubt; see the notes after the results.", "values": {"filled_shells": {"K 3p": {"electrons_per_atom": 6.0, "centre_eV": -11.95, "lower_mark_eV": -12.0, "upper_mark_eV": -11.9}, "Co 3d": {"electrons_per_atom": 7.3, "centre_eV": -3.31, "lower_mark_eV": -4.8, "upper_mark_eV": -0.7}, "Br 4p": {"electrons_per_atom": 5.6, "centre_eV": -1.39, "lower_mark_eV": -3.1, "upper_mark_eV": -0.4}}, "states_at_the_fermi_level_per_eV_per_atom": 0.51, "mean_states_per_eV_per_atom_in_ranges_from_the_fermi_level": {"−1.5 to 0 eV": 1.48, "−0.3 to 0 eV": 0.74, "0 to 0.3 eV": 0.29, "0 to 1.5 eV": 0.059}, "shares_at_the_fermi_level_percent": {"Br 4p": 80, "Co 3d": 19, "the rest": 1}, "states_at_the_fermi_level_per_eV_per_atom_of_its_element": {"Co 3d": 0.73, "Br 4p": 0.67}}, "structure": {"cell": {"a": 11.321, "c": 6.62}, "sites": [["K", "3d", 0.043, 0.4811, 0], ["K", "3d", 0.288, 0.1944, 0.5049], ["Co", "1a", 0, 0, 0.0792], ["Co", "1b", "1/3", "2/3", 0.5807], ["Co", "1c", "2/3", "1/3", 0.7388], ["Br", "1a", 0, 0, 0.718], ["Br", "1b", "1/3", "2/3", 0.2181], ["Br", "3d", 0.0744, 0.2275, 0.2027], ["Br", "3d", 0.1938, 0.7574, 0.7021], ["Br", "3d", 0.4581, 0.2515, 0.9536], ["Br", "3d", 0.5354, 0.1257, 0.527]], "relaxed_in": "r²SCAN+U+rVV10 (U = 2.3 eV on Co)", "starting_structure": "a calculated one from the Alexandria database"}, "ground_state": {"method": "r²SCAN+U+rVV10", "program": "our DFT code", "energy_above_hull_meV_per_atom": 66, "magnetic_order": "ferrimagnetic", "kind_of_order_is_decided_in_this_method": false}, "notes_on_the_results": {"notes": ["Within 1.5 eV of the Fermi level the density of states, per eV and atom and averaged over about 0.1 eV, is highest (2.22) at −0.50 eV. It stays above half of that from −1.48 to −0.28 eV. Within 1.5 eV of the Fermi level it is lowest (0.000) at +1.00 eV.", "The remaining notes are on the crystal's structure and ground state.", "The magnetic order is undecided, since the lowest states are too close to rank with confidence.", "The Co ions lie on a symmetry axis and, by a rough count from the net moment, may have their d level partly filled. Uniform strains that split it led to no clearly lower state, but no run started from a Jahn–Teller distortion that alternates from ion to ion. So r²SCAN+U+rVV10 could have missed a gap that needs such a distortion, or an order of the orbitals or charges.", "The electrons with a U may settle in several states, and this is the lowest that a search found in this cell.", "The ground state's Fermi level lies about 0.1 eV below a gap of about 1.8 eV, with 2 holes between them for every 23 atoms.", "The crystal comes out as a metal with its U, which suits insulators: a U favours moments, and an order of charges or orbitals that would open a gap can be missed."]}, "run_times": {"this_property": ["Our DFT code, r²SCAN+U+rVV10 single point with density of states (23 atoms, 96 k-points, 490-point k-mesh for the density of states, spin-polarised): 8.5 min on 16 vCPUs (Intel Xeon)."]}}